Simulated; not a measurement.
{"formula": "HfCrGe", "space_group": "I4/mmm", "property": "plasma frequency and Fermi velocity", "method": {"name": "r²SCAN", "program": "The DFT code and BoltzTraP2 26.3.1", "known_error": "In our tests on 28 metals, its plasma frequencies missed the measured ones by 13% in the median and were mostly too high, most of all in the magnets Fe and FeSn, at 1.7 and 2.6 times the measured."}, "notes": ["BoltzTraP2 interpolated the bands from 980 irreducible k-points. The sums over the Fermi surface are at 300 K, without spin–orbit coupling. The plasma frequency is Drude's, unscreened. All electrons are taken to have one mean free path λ, which isn't calculated. Correlations that make electrons heavier are left out.", "These are the figures of the magnetic order that is given, and can change much with that order.", "The remaining notes are on the crystal's structure and ground state.", "r²SCAN can give a metal moments that are too large, or that the real one lacks, and can choose the wrong order.", "r²SCAN's large moments on Cr made several metals' volumes over 5% too large in our tests."], "structure": {"cell": {"a": 3.763, "c": 14.236}, "sites": [["Hf", "4e", 0, 0, 0.1776], ["Cr", "4c", 0, 0.5, 0], ["Ge", "4e", 0, 0, 0.3718]], "relaxed_in": "r²SCAN", "starting_structure": "a calculated one from the Alexandria database"}, "values": {"plasma_frequency_eV": 3.27, "rms_fermi_velocity_1e5_m_per_s": 4.2, "resistivity_times_mean_free_path_1e-16_ohm_m2": 20.7, "lowest_plasma_frequency_eV": 2.55, "highest_plasma_frequency_eV": 3.58, "resistivity_times_mean_free_path_along_best_axis_1e-16_ohm_m2": 17.0, "resistivity_times_mean_free_path_along_worst_axis_1e-16_ohm_m2": 36.6}, "ground_state": {"method": "r²SCAN", "program": "dft", "energy_above_hull_meV_per_atom": 0, "magnetic_order": "antiferromagnetic"}, "notes_on_the_results": {"notes": ["The plasma frequency is 3.58 eV in the ab plane and 2.55 along c, with a root mean square of 3.27. On their own k-mesh, these sums have 0.39 states per eV and atom at the Fermi level.", "The resistivity times λ is 17.0 × 10⁻¹⁶ Ω m² in the ab plane and 36.6 along c, with a harmonic mean of 20.7."]}, "run_times": {"this_property": ["r²SCAN single point with band energies, 5 runs (6 atoms, 1,125 k-points, spin-polarised): from 19 s (bands at 147 k-points) to 55 s (bands at 980 k-points) on 16 vCPUs (Intel Xeon), summing to 2.8 min.", "BoltzTraP2, band interpolation and Boltzmann transport, 3 runs (6 atoms, 12 bands): from 6 s (147 irreducible k-points) to 10 s (980 irreducible k-points) on 4 vCPUs (Intel Xeon), summing to 22 s.", "Together these used 46 vCPU-minutes."]}}